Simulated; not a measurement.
{"formula": "Rb2NaAl3F12", "space_group": "P2_1/m", "property": "Bader charges", "method": {"name": "r²SCAN, with Bader's analysis of the density", "program": "our DFT code", "known_error": "In our tests on over 100 crystals, our DFT code's and VASP's mean charges of an element differed by 0.01 e in the median, and by about 0.3 e at most, in perchlorates, where our DFT code's match a calculation with all the electrons."}, "notes": ["A Bader charge is not an oxidation state: in a salt it's usually smaller, and in an alloy it also counts how the atoms share the space.", "Our own script averages the atoms' charges, and gives any maximum of the density on a bond between two like atoms of a non-metal or metalloid to those atoms.", "The remaining notes are on the crystal's structure and ground state.", "The gap of a halide in r²SCAN is typically 25 to 35% too narrow, by our tests."], "values": {"mean_charges_e": {"Rb": 0.93, "Na": 0.91, "Al": 2.64, "F": -0.89}, "mean_basin_volumes_Å3": {"Rb": 26.6, "Na": 7.9, "Al": 3.0, "F": 14.3}}, "structure": {"cell": {"a": 7.081, "b": 6.982, "c": 9.822, "beta": 90.88}, "sites": [["Rb", "2e", 0.0041, 0.25, 0.3858], ["Rb", "2e", 0.5254, 0.25, 0.1399], ["Na", "2e", 0.2143, 0.25, 0.7446], ["Al", "2a", 0, 0, 0], ["Al", "2d", 0.5, 0, 0.5], ["Al", "2e", 0.7054, 0.25, 0.7741], ["F", "2e", 0.0787, 0.25, 0.0054], ["F", "2e", 0.4906, 0.25, 0.8622], ["F", "2e", 0.5139, 0.25, 0.4438], ["F", "2e", 0.9117, 0.25, 0.6797], ["F", "4f", 0.1368, 0.5343, 0.8546], ["F", "4f", 0.2052, 0.564, 0.109], ["F", "4f", 0.2751, 0.0407, 0.5674], ["F", "4f", 0.3918, 0.5583, 0.3345]], "relaxed_in": "r²SCAN", "starting_structure": "a measured one from the Crystallography Open Database"}, "ground_state": {"method": "r²SCAN", "program": "our DFT code", "energy_above_hull_meV_per_atom": 0, "magnetic_order": "none"}, "run_times": {"this_property": ["Our DFT code, r²SCAN single point with Bader charges (36 atoms, 90 k-points): 19 s on 16 vCPUs (AMD EPYC)."]}}